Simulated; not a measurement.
{"formula": "Na4Li5(BO3)3", "space_group": "C2/c", "property": "lattice thermal conductivity", "of": {"temperature_K": 300}, "method": {"name": "the phonons' Boltzmann equation with three-phonon, four-phonon and isotope scattering, and wave-like tunnelling between branches, on forces from r²SCAN", "program": "The DFT code, and phono3py 4.13, with our own scripts for the force constants, the four-phonon rates and the isotopes' scattering", "known_error": "In our test of r²SCAN near 300 K on 7 crystals with such strongly damped phonons, it was typically a factor of 1.4 from the measured value, and mostly too low. Our first tests had four-phonon rates from the quartic constants alone. With this record's method, on r²SCAN's or r²SCAN+rVV10's forces from the DFT code, 68 crystals' conductivities near 300 K lay a median of 12% above their measured values, and missed them by a factor of 1.3 on average. Most of those have no molecular ion."}, "notes": ["The conductivity is a mean over directions, for the perfect lattice as it is at 0 K, whether or not that survives to this temperature.", "The force constants were fitted to the forces in 70 randomly displaced supercells, with Born charges found by perturbation theory with r²SCAN.", "The strongest bonds set the cubic forces' share, which says little of a loosely held atom.", "The carriers' medians are weighted by the heat that each mode carries, and that of the free path needn't be the product of the other two. These medians follow whichever modes still carry the heat, so more scattering can raise them.", "Branches are counted from the lowest at each wavevector.", "The phonons' mesh has 90 wavevectors, and a listed mode's share of the heat is that of all its equivalent wavevectors together. The modes nearest Γ also stand for the longer waves that the mesh misses, so their shares, and those of the lowest frequencies, depend on the mesh. The four-phonon rates are sampled at random, so the lifetime and share of a mode that is scattered mostly that way can be far off.", "Tunnelling between branches is in the conductivity, and is left out of the shares of the heat and of the medians.", "An element's sites are numbered in the order in which the structure lists them.", "Wavevectors q are in the reciprocal axes of the conventional cell.", "The remaining notes are on the crystal's structure and ground state.", "The gap in r²SCAN is typically 20 to 30% too narrow, by our tests."], "caution": "Some of these results are doubtful; see the notes after them.", "values": {"conductivity_W_per_m_K": 1.6, "conductivity_by_axis_W_per_m_K": {"a": 1.8, "b": 1.5, "c": 1.8}, "principal_conductivities_W_per_m_K": [1.5, 1.6, 1.9], "isotopically_pure_conductivity_W_per_m_K": 1.7, "conductivity_in_100_nm_grains_W_per_m_K": 1.5, "conductivity_by_axis_within_one_100_nm_grain_W_per_m_K": {"a": 1.6, "b": 1.4, "c": 1.7}, "frequency_below_which_heat_is_carried_in_100_nm_grains_cm-1": {"50%": 66, "90%": 219}, "percent_of_heat_by_the_lowest_three_branches_in_100_nm_grains": 62, "lattice_thermal_diffusivity_mm2_per_s": 0.58, "isochoric_heat_capacity_MJ_per_m3_K": 2.83, "heat_carriers": {"median_free_path_nm": 7.8, "median_speed_km_per_s": 3.1, "median_lifetime_ps": 2.2, "percent_of_heat_capacity_that_carries_half_the_heat": 0.59}, "frequency_below_which_heat_is_carried_cm-1": {"50%": 66, "90%": 211}, "percent_of_heat_by_frequency_cm-1": {"0 to 50": 28, "50 to 100": 47, "100 to 150": 8, "150 to 200": 6, "200 to 250": 5, "250 to 300": 2, "over 300": 4}, "percent_of_heat_by_branch": {"1": 21, "2": 28, "3": 16, "4": 4, "5": 5, "6": 2, "7 to 126": 24}, "modes_that_carry_the_most_heat": [{"branch": 3, "at": "q = (0, 1/5, 0)", "equivalent_wavevectors": 2, "frequency_cm-1": 66, "speed_km_per_s": 6.7, "lifetime_ps": 3.9, "percent_of_heat": 6.6}, {"branch": 3, "at": "q = (1/3, 0, 0)", "equivalent_wavevectors": 2, "frequency_cm-1": 58, "speed_km_per_s": 5.5, "lifetime_ps": 4.9, "percent_of_heat": 5.6}, {"branch": 2, "at": "q = (1/3, 0, 0)", "equivalent_wavevectors": 2, "frequency_cm-1": 35, "speed_km_per_s": 3.9, "lifetime_ps": 8.5, "percent_of_heat": 4.8}, {"branch": 2, "at": "q = (0, 0, 1/3)", "equivalent_wavevectors": 2, "frequency_cm-1": 46, "speed_km_per_s": 3.7, "lifetime_ps": 5.5, "percent_of_heat": 4.0}, {"branch": 2, "at": "q = (1/3, 1/5, 0)", "equivalent_wavevectors": 4, "frequency_cm-1": 47, "speed_km_per_s": 3.2, "lifetime_ps": 5.0, "percent_of_heat": 3.5}, {"branch": 2, "at": "q = (0, 1/5, 1/3)", "equivalent_wavevectors": 4, "frequency_cm-1": 64, "speed_km_per_s": 4.1, "lifetime_ps": 2.6, "percent_of_heat": 3.4}, {"branch": 1, "at": "q = (1/3, 1/5, 0)", "equivalent_wavevectors": 4, "frequency_cm-1": 41, "speed_km_per_s": 3.3, "lifetime_ps": 4.0, "percent_of_heat": 3.0}, {"branch": 2, "at": "q = (1/3, 0, −1/3)", "equivalent_wavevectors": 2, "frequency_cm-1": 48, "speed_km_per_s": 3.7, "lifetime_ps": 4.0, "percent_of_heat": 2.6}], "heat_capacity_weighted_anharmonic_linewidth_percent_of_frequency": 4.2, "cubic_forces_at_classical_thermal_displacements_percent_of_harmonic": 16, "four_phonon_percent_of_heat_carrying_phonons_scattering": 19, "tunnelling_percent_of_conductivity": 43}, "structure": {"cell": {"a": 12.366, "b": 7.299, "c": 9.73, "beta": 107.64}, "sites": [["Na", "8f", 0.1213, 0.2423, 0.0154], ["Na", "8f", 0.2217, 0.4448, 0.285], ["Li", "4e", 0, 0.2783, 0.25], ["Li", "8f", 0.0455, 0.0312, 0.6397], ["Li", "8f", 0.0929, 0.3899, 0.5116], ["B", "4e", 0, 0.6049, 0.25], ["B", "8f", 0.1676, 0.0844, 0.404], ["O", "4e", 0, 0.7929, 0.25], ["O", "8f", 0.0275, 0.4943, 0.6448], ["O", "8f", 0.088, 0.1205, 0.4765], ["O", "8f", 0.1455, 0.1463, 0.2632], ["O", "8f", 0.2365, 0.4853, 0.0291]], "relaxed_in": "r²SCAN", "starting_structure": "a measured one from the Crystallography Open Database"}, "ground_state": {"method": "r²SCAN", "program": "dft", "energy_above_hull_meV_per_atom": 0, "magnetic_order": "none"}, "notes_on_the_results": {"notes": ["The isotopes' scattering is by Tamura's formula, with each atom's density of modes from our own sum over 7,936 wavevectors, in place of phono3py's widths.", "The four-phonon rates are our own sum of the golden rule. Beside the quartic constants, their amplitude has the cubic ones in second order, which cancel much of the quartic term where stiff bonds swing.", "Resonances, which the three-phonon rates already count, are subtracted from the four-phonon ones, and a rate that then falls below zero is set to zero.", "The direction of the lowest principal value lies along b.", "The conductivity may not be converged, since the mesh of phonons has only 90 wavevectors.", "The value along b is rough, since in the relaxation-time approximation it changes by 32% between a coarser mesh of phonons and this one.", "The conductivity would be 15% higher without four-phonon scattering, and unchanged in the relaxation-time approximation.", "Our own correction for the longest sound waves, which phono3py's mesh samples poorly, gives 12% of the conductivity.", "The grains' walls are taken to scatter every phonon. The conductivity in grains includes 0.70 W/(m K) of tunnelling, which was calculated again with the walls' scattering added to the modes' widths. The values by axis within one grain include tunnelling.", "Tunnelling isn't calculated again for the mean values without four-phonon scattering and with one isotope of each element, but is held at 0.70 W/(m K).", "By the fitted force constants, the lowest optical mode at Γ is 79 cm⁻¹, with 47% of its kinetic energy on O (16% on O2 and 14% on O3), 36% on Na (21% on Na1 and 15% on Na2) and 16% on Li; and the lowest mode of the waves that double the cell, at q = (0, 0, 1/2), is 47 cm⁻¹, moving the atoms mostly along b, with 50% of its kinetic energy on O (13% on O2 and 11% on O4), 31% on Na (16% on Na1 and 15% on Na2) and 10% on Li. A mode can be low because its atoms are heavy, so these shares needn't show which atom is held most loosely.", "At 300 K its phonons are strongly damped. Heat then also shifts their frequencies, which is left out, and can change the value by a third or more.", "A separate calculation of its harmonic spectrum, by frozen waves, found no imaginary mode at its own wavevectors."]}, "run_times": {"this_property": ["Drawing of randomly displaced supercells: 7 s on 4 vCPUs (AMD EPYC).", "r²SCAN single point, 74 runs: from 5 s (210 atoms, 1 k-point) to 51 s (210 atoms, 4 k-points) on 16 vCPUs, summing to 24 min.", "r²SCAN DFPT permittivity and Born charges with their ground state (42 atoms, 24 k-points, further k-points of its own for the field's response): 17 s on 16 vCPUs (AMD EPYC).", "phono3py and our own script, phonon Boltzmann transport with three-phonon scattering and randomly sampled four-phonon processes, after a fit of force constants to given forces (42 atoms, 90 three-phonon q-points): 31 min on 16 vCPUs (Intel Xeon).", "Together these used 15 vCPU-hours."]}}